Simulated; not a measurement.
{"formula": "C18H28CuN6O10", "space_group": "P-1", "property": "refractive index and optical absorption", "method": {"name": "r²SCAN+rVV10 by independent particles, moved to HSE06's gap, without excitons, local fields, phonons or spin–orbit coupling", "program": "dft", "known_error": "We have no test on magnets, and in our tests on 54 other crystals with direct gaps over 1.2 eV, it missed the refractive index measured below the gap by 3% on average."}, "notes": ["The onsets share the error of HSE06's gap. In our tests on nine magnetic oxides of copper, HSE06's gap was always wider than the measured one, by 1.4 eV on average.", "Coordinates of k are in the reciprocal axes of the conventional cell.", "The remaining notes are on the crystal's structure and ground state.", "Without a U, the gap in r²SCAN+rVV10 of a compound with moments on an open d shell can be several times too narrow.", "r²SCAN+rVV10 can choose the wrong magnetic order, or give one to a crystal that really has none."], "caution": "Some of these results are doubtful; see the notes after them.", "values": {"refractive_index_at_long_wavelengths": 1.69, "electronic_permittivity": 2.86, "refractive_index_at_589_nm": 1.75, "refractive_index_at_589_nm_by_polarisation": {"at 15° from b": 1.51, "at 19° from a": 1.8, "at 15° from c": 1.91}, "birefringence_at_long_wavelengths": 0.319, "birefringence_at_589_nm": 0.397, "abbe_number": null, "onset_of_direct_absorption_at_1_per_μm_eV": 2.25, "onset_above_band_gap_eV": 0.03, "onset_of_direct_absorption_at_10_per_μm_eV": 4.72, "direct_absorption_at_589_nm_per_μm": 0, "efficiency_of_an_ideal_solar_cell_0.5_μm_thick_by_direct_absorption_percent": 6.2}, "structure": {"cell": {"a": 6.043, "b": 6.921, "c": 15.521, "alpha": 99.83, "beta": 97.65, "gamma": 116.42}, "sites": [["N", "2i", 0.014, 0.2243, 0.4335], ["N", "2i", 0.2292, 0.2212, 0.1172], ["N", "2i", 0.2427, 0.1408, 0.9252], ["H", "2i", 0.2022, 0.7002, 0.0702], ["H", "2i", 0.2047, 1.0084, 0.2004], ["H", "2i", 0.2067, 0.2543, 0.2554], ["H", "2i", 0.1951, 0.657, 0.9661], ["H", "2i", 0.2194, 0.8669, 0.8359], ["H", "2i", 0.2327, 0.0785, 0.7845], ["H", "2i", 0.2199, 0.3667, 0.1218], ["H", "2i", 0.252, 0.2896, 0.9205], ["H", "2i", 0.3923, 0.747, 0.3376], ["H", "2i", 0.3848, 0.8145, 0.5017], ["H", "2i", 0.407, 0.3805, 0.5721], ["H", "2i", 0.4171, 0.2659, 0.1237], ["H", "2i", 0.4004, 0.457, 0.7351], ["H", "2i", 0.4219, 0.1696, 0.9526], ["Cu", "1a", 0, 0, 0], ["C", "2i", 0.0103, 0.2747, 0.5286], ["C", "2i", 0.004, 0.3632, 0.7077], ["C", "2i", -0.0006, 0.4162, 0.8056], ["C", "2i", 0.1354, 0.1268, 0.1916], ["C", "2i", 0.1529, -0.0103, 0.8339], ["C", "2i", 0.2186, 0.7167, 0.3586], ["C", "2i", 0.2167, 0.7581, 0.4489], ["C", "2i", 0.234, 0.352, 0.593], ["C", "2i", 0.2296, 0.3969, 0.683], ["O", "2i", 0.179, 0.8285, 0.6229], ["O", "2i", 0.213, 0.6349, 0.176], ["O", "2i", 0.2108, 0.2362, 0.4152], ["O", "2i", 0.2096, 0.5095, 0.8631], ["O", "2i", 0.2259, 0.7715, 0.0201]], "relaxed_in": "r²SCAN+rVV10", "starting_structure": "a measured one from the Crystallography Open Database"}, "ground_state": {"method": "r²SCAN+rVV10", "program": "dft", "energy_above_hull_meV_per_atom": 254, "magnetic_order": "ferromagnetic", "kind_of_order_is_decided_in_this_method": false}, "notes_on_the_results": {"notes": ["Every transition is moved up by 1.58 eV, which makes the least direct gap 2.25 eV, as in HSE06. The band gap in HSE06 is 2.22 eV, and without phonons nothing is absorbed between the two.", "The transition across r²SCAN+rVV10's least direct gap, at a point near k = (−0.18, 0.31, 0.41), is forbidden or nearly so: its Kane energy 2|p|²/m is under 0.01 eV. The first transition at that point whose mean Kane energy is 1 eV or more lies 2.58 eV higher.", "Some polarisation reaches 1 per μm at 2.25 eV, but from 2.63 to 4.10 eV none does, and only at 4.72 eV do they all. The first polarisation lies at 43° from c and the last along b, 54° apart. In between, the strongest absorption falls back to 0.00 per μm, at 3.21 eV.", "Up to 9 eV, the mean ε₂, smoothed by 0.1 eV, has peaks of 2.8 at 5.0 eV, 1.9 at 6.2 eV, 4.6 at 7.1 eV and 0.58 at 8.1 eV.", "The mean index doesn't rise from 656 nm to 486, where it is 1.73 and 1.70, so it has no Abbe number.", "Sunlight (AM1.5G) offers 10.2 mA/cm² above the band gap of 2.22 eV, of which a film 500 nm thick on a mirror, with no reflection at its front, absorbs 3.6. With only the radiative loss of a perfect absorber with that gap, a film's efficiency would be 6.2%. That is as uncertain as the absorption near the edge.", "The shift exceeds the gap that it corrects, so the strength of the absorption near the edge is uncertain. Where that absorption is strong, the index is uncertain too, even at long wavelengths. In a magnet one shift for all transitions is crude, and those within an ion's own shell, which colour many such crystals, are missing. Local fields, which are strong in a molecule or a molecular ion, would lower the index most along its bonds, and can halve the birefringence, though they hardly changed a carbonate's.", "A weaker band lies below the main absorption, and the onset at 1 per μm may be either's.", "The remaining notes are on the crystal's structure and ground state.", "The magnetic order is undecided, since the lowest states are too close to rank with confidence."]}, "run_times": {"this_property": ["HSE06 single point with band energies (63 atoms, 18 k-points, bands at 9 k-points, spin-polarised): 1.8 min on 32 vCPUs (Intel Xeon).", "r²SCAN+rVV10 single point with independent-particle optics (63 atoms, 96 k-points, 24-point k-mesh for the optics, 247 bands, k·p interpolation between the k-points, spin-polarised): 2.2 min on 16 vCPUs (Intel Xeon).", "r²SCAN+rVV10 single point with independent-particle optics (63 atoms, 96 k-points, 1 k-point for the optics, 74 empty bands, spin-polarised): 5.8 min on 16 vCPUs (Intel Xeon).", "Together these used 3.1 vCPU-hours."]}}